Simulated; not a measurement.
{"formula": "LaCo5Ga7", "space_group": "Imm2", "property": "magnetic ground state among collinear orders", "method": {"name": "r²SCAN", "program": "dft", "known_error": "On metals of V to Ni other than oxides and halides in our tests, it told rightly whether a magnet has a net moment or is an antiferromagnet in 82 of 96, made strong magnets' net moments 14% too large on average, and gave moments to 13 of 22 that have no magnetic order. Its competing phases and elements may have used any of our builds. Put on one zero, their energies agreed within 0.13 meV per atom in nine of ten, but about one magnetic run in fifty ended in another state."}, "notes": ["The moments are spins alone, and a site's is that within a sphere whose radius is about 0.4 of its atom's shortest bond.", "A label such as Co1 counts that element's sites, in the structure's order.", "Moments that are too large can reverse the polarisation's sign, as they do in iron.", "r²SCAN puts the magnetic metals Cr, Fe and Co too low in energy beside many of their compounds, so one that has been made can seem unstable, most of all where that element is among its competing phases.", "In our tests r²SCAN made most magnetic metals' net moments too large, a few by over half. A weak moment can be several times too large, and even a large one may not be real."], "caution": "Some of these results are doubtful; see the notes after them.", "values": {"magnetic_order": "ferromagnetic", "kind_of_order_is_decided_in_this_method": true, "net_moment_μB_per_formula_unit": 7.59, "magnetisation_T": 0.47, "site_moments_μB": {"Co1": 1.82, "Co2": 1.6, "Ga1": -0.03, "Ga2": -0.04, "Ga5": -0.03}, "spin_polarisation_at_fermi_level_percent": -37, "list_of_orders": [{"order": "parallel spins", "energy_meV_per_magnetic_atom": 0}, {"order": "spins opposed in none of the Co2–Co2 pairs at 2.45 Å, none of the Co1–Co2 pairs at 2.52 Å, half of the Co2–Co2 pairs at 4.36 Å and none at 4.39 Å", "energy_meV_per_magnetic_atom": 21}, {"order": "spins opposed in none of the Co2–Co2 pairs at 2.45 Å, none of the Co1–Co2 pairs at 2.52 Å, half of the Co2–Co2 pairs at 4.36 Å and all at 4.39 Å", "energy_meV_per_magnetic_atom": 31}, {"order": "spins opposed in all of the Co2–Co2 pairs at 2.45 Å, none of the Co1–Co2 pairs at 2.52 Å, half of the Co2–Co2 pairs at 4.36 Å and all at 4.39 Å", "energy_meV_per_magnetic_atom": 101}]}, "structure": {"cell": {"a": 4.998, "b": 8.73, "c": 8.719}, "sites": [["La", "2a", 0, 0, 0], ["Co", "2b", 0, 0.5, 0.2695], ["Co", "8e", 0.2454, 0.2488, 0.7534], ["Ga", "2a", 0, 0, 0.3517], ["Ga", "2a", 0, 0, 0.6581], ["Ga", "2b", 0, 0.5, 0.7403], ["Ga", "4d", 0, 0.2801, 0.4966], ["Ga", "4d", 0, 0.3498, 0.0125]], "relaxed_in": "r²SCAN", "starting_structure": "a calculated one from the Alexandria database"}, "ground_state": {"method": "r²SCAN", "program": "dft", "energy_above_hull_meV_per_atom": 63}, "notes_on_the_results": {"notes": ["By their coarse meshes of k-points, the list's energies can be several meV off.", "The polarisation is averaged over about 0.1 eV, and is negative since it favours the minority spin.", "This is the lowest state found from 13 collinear starts. The list's distances and energies, per Co, are from rougher runs with fewer k-points, on the structure relaxed from parallel spins. With the two compared states relaxed and with the full k-points, the best other state of short period (spins opposed in none of the Co2–Co2 pairs at 2.45 Å, none of Co1–Co2 at 2.52 Å, half of Co2–Co2 at 4.36 Å and all at 4.39 Å) lies 29 meV per Co higher. An order that turns over less often, as with two layers up and two down, or unevenly, as with one spin in four, lies closer to parallel spins, at +19.0 meV per Co with the full k-points, but isn't counted as the best other state. The list leaves out further states, from +32 up."]}}